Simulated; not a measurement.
{"material": "amorphous SiO₂/largely crystalline HfO₂ with an oxide layer of 50% Nd and 50% W", "family": "dipole layers between amorphous silica and largely crystalline hafnia", "design": {"dopant": "W", "codopant": "Nd", "share": 50}, "added_cations_1e14_per_cm2": {"Nd": 3.63, "W": 3.63}, "method": "Learned potentials made this structure. NEP89 quenched the two films, and PET-MAD relaxed them, and then, with every mass set to 25 u, melted the middle of the stack at 5000 K, held it at 3200 K for 4.5 ps, cooled it to 1400 K in 9 ps and then to 100 K, and relaxed it. r²SCAN in our DFT code at 500 eV (PAW, Γ point, dipole correction) then relaxed it for up to 12 steps, towards 0.12 eV/Å. Atoms tagged 0 stayed where the potentials put them, and those tagged 2 moved as one body. The undoped stacks' and crystalline oxides' values were calculated beforehand in our DFT code, with the same PAW files. A threshold shift is the vacuum step of a blank, which is the same stack with a layer of HfO₂, less this stack's. The learned potential is poor for open 4f shells, so it melted La in place of Nd, and only the DFT relaxation tells the two apart. There Nd is trivalent, with its 4f electrons held in the core, so their levels are left out of the gap.", "check_against_measurements": "This method missed its check: for six elements, differences between mean shifts were 0.32 V off, where 0.25 was allowed and predicting no change gives 0.44. That supports a large change's direction, and not its size. The other quantities are unchecked. No measured shift was compared for Nd. No measured shift was compared for W.", "limits": "There is no silicon channel, gate metal or fixed charge, and the layer was put at the interface by hand. The potentials have no explicit long-range electrostatics. PET-MAD's energies favour large dipoles more than r²SCAN's do, so it probably exaggerates differences between layers. The slab's free faces can set its gap. The melt's height is fixed by an assumed volume for each oxide, which the added thickness mostly repeats.", "note": "This is one small glass. Its step scatters from glass to glass by 0.6 to 1.2 V, depending on the layer, so only the mean of many is a prediction. A state's shares are as our DFT code divides it among the atoms, and another division would give other shares.", "caution": "Some of these results are doubtful; see the notes after them.", "zero_of_the_shifts": "The blank only adds HfO₂ to HfO₂, which should shift nothing, yet its vacuum step lies 0.26 ± 0.05 V from that of the stack with no layer, for an unknown cause. So the zero of these shifts is unsure by about that much, and those from the blank were mostly more negative than the measured ones.", "threshold_shift_of_all_cells_V": {"mean": -0.322, "standard_error": 0.081, "cells": 128, "mean_from_the_stack_with_no_layer": -0.058}, "r2SCAN": {"vacuum_step_hafnia_less_silica_eV": -2.486, "slab_gap_eV": 2.488, "highest_filled_state_shares": {"O": 0.95, "Si": 0.04, "Hf": 0.01, "W": 0.0, "Nd": 0.01}, "lowest_empty_state_shares": {"O": 0.37, "Si": 0.0, "Hf": 0.07, "W": 0.54, "Nd": 0.01}, "threshold_shift_V": 0.625, "largest_force_left_eV_per_angstrom": 0.658, "dopants": {"Nd": {"effective_coordination_number": 5.71, "oxygen_bond_angstrom": 2.389, "share_of_its_oxygens_on_Si": 0.39, "share_of_its_oxygens_on_Hf": 0.48}, "W": {"effective_coordination_number": 4.22, "oxygen_bond_angstrom": 1.811, "share_of_its_oxygens_on_Si": 0.06, "share_of_its_oxygens_on_Hf": 0.61}}, "Si_O_Si_bridges": 44, "oxygens_on_one_Si": 8, "O_O_bonds": 0}, "structure_from_the_learned_potentials": {"cell_angstrom": [10.5, 10.5, 30.0], "elements": "O O O O Si O Si O O O O O Si O O Si Si Si O Si Si O O O Si O Si O O Si O O O Si O O O O O Si Si O O Si O O O O O Si Si O O O O O O Si Si O Si O O O Si Si O O Si O O Si O Hf Hf O O O O O O O O O O O O Hf O O Hf Hf O O O Hf Hf O O Hf O Hf Hf O Hf Hf Hf Hf O O Hf O Hf O O O O O O O O O O Hf O O O O Hf Hf Hf Hf O O O O Hf O Hf O O Hf O O W O O O O O O Nd O O O O Nd O O O W O W O O O W Nd O Nd", "tags": "01001111001000010100011011110001001000001110110010001011111100011010110121211222221112211222122211121112112111222212111121112122211212222221211111111111111111111111111111", "positions_angstrom": [[7.958, 3.794, 7.573], [6.463, 8.961, 9.935], [5.118, 6.359, 5.273], [9.864, 5.05, 6.022], [3.1, 9.24, 9.539], [0.833, 3.108, 9.797], [4.306, 3.953, 10.075], [7.673, 10.483, 11.99], [9.252, 0.925, 7.724], [0.346, 1.408, 5.591], [5.148, 4.315, 13.424], [6.62, 9.999, 7.587], [1.799, 3.466, 8.535], [5.679, 4.941, 7.362], [5.818, 0.955, 5.414], [0.365, 7.764, 12.044], [1.825, 1.175, 6.269], [6.532, 9.366, 11.533], [1.164, 7.209, 6.48], [4.845, 2.131, 5.965], [5.746, 4.946, 5.729], [5.889, 3.795, 9.606], [6.721, 2.48, 12.023], [1.703, 10.051, 6.274], [0.261, 2.805, 11.313], [3.618, 7.96, 10.331], [7.217, 6.485, 11.314], [5.804, 6.536, 10.569], [5.318, 7.782, 7.602], [0.31, 5.913, 7.054], [3.46, 8.271, 5.928], [3.879, 2.973, 11.254], [8.858, 8.914, 8.753], [5.643, 9.071, 8.536], [5.105, 9.87, 11.965], [2.117, 8.838, 8.353], [7.311, 4.863, 5.264], [4.976, 3.59, 5.213], [1.847, 2.175, 7.557], [2.095, 8.552, 6.755], [9.402, 7.488, 9.35], [0.643, 9.4, 12.276], [7.77, 0.983, 9.746], [9.296, 1.217, 6.095], [7.381, 5.12, 12.163], [3.357, 3.707, 8.803], [4.357, 10.012, 8.854], [9.771, 6.56, 8.079], [8.309, 6.62, 10.16], [6.4, 3.652, 8.046], [5.002, 7.804, 6.002], [8.697, 2.614, 5.519], [0.091, 7.745, 10.403], [8.28, 0.032, 5.545], [10.244, 0.142, 10.003], [9.219, 2.298, 11.434], [3.68, 5.381, 10.645], [8.94, 0.047, 9.027], [7.832, 1.491, 11.316], [1.617, 6.873, 12.35], [6.719, 10.214, 5.95], [3.318, 1.574, 5.691], [5.481, 2.404, 7.475], [1.096, 1.452, 11.846], [0.848, 0.001, 11.138], [8.514, 4.124, 6.076], [2.352, 10.283, 10.513], [6.064, 8.851, 5.325], [6.598, 3.893, 12.944], [4.313, 6.883, 12.77], [1.253, 4.799, 7.786], [4.331, 6.793, 11.179], [6.336, 2.355, 22.964], [3.732, 9.161, 20.674], [7.801, 2.353, 24.356], [7.323, 8.756, 19.683], [7.788, 2.544, 18.976], [1.083, 5.856, 22.967], [1.083, 9.36, 22.963], [1.086, 2.359, 22.973], [9.059, 9.369, 22.766], [3.847, 7.609, 24.722], [3.959, 8.732, 15.911], [2.402, 5.906, 19.063], [6.898, 4.281, 17.235], [6.653, 4.101, 24.786], [3.81, 9.37, 22.767], [8.8, 2.266, 20.692], [10.282, 3.904, 20.919], [3.845, 4.107, 24.733], [5.223, 7.604, 23.257], [7.806, 5.852, 24.355], [5.109, 5.898, 19.042], [1.408, 7.608, 24.776], [9.061, 2.356, 22.774], [5.217, 0.606, 23.256], [2.818, 9.565, 17.35], [2.443, 7.547, 20.992], [2.282, 9.453, 19.332], [10.467, 0.609, 23.258], [2.144, 2.319, 19.483], [3.727, 5.897, 20.647], [8.996, 9.542, 20.678], [6.658, 7.604, 24.782], [9.061, 5.681, 20.675], [1.09, 7.516, 19.416], [7.806, 9.357, 24.352], [1.302, 4.167, 19.394], [7.756, 4.067, 20.953], [10.174, 0.658, 21.067], [2.555, 5.856, 24.352], [6.333, 9.355, 22.967], [2.554, 2.357, 24.361], [9.093, 4.108, 24.73], [10.384, 5.818, 19.208], [1.402, 0.606, 24.785], [1.086, 0.023, 16.693], [10.012, 7.607, 21.111], [7.505, 6.157, 19.521], [5.072, 4.214, 21.092], [9.092, 0.605, 24.731], [4.326, 0.915, 14.456], [7.652, 0.594, 20.774], [6.443, 4.153, 19.366], [6.65, 0.606, 24.782], [4.55, 0.563, 20.931], [3.844, 0.609, 24.729], [1.405, 4.11, 24.787], [10.47, 7.608, 23.254], [3.724, 2.507, 20.591], [5.286, 10.307, 15.593], [10.469, 4.105, 23.262], [1.216, 8.087, 17.436], [9.06, 5.858, 22.77], [9.098, 7.61, 24.723], [3.813, 5.853, 22.77], [2.554, 9.36, 24.351], [3.81, 2.361, 22.775], [5.218, 4.102, 23.261], [5.066, 7.577, 21.122], [6.334, 5.852, 22.97], [8.149, 7.94, 14.259], [2.566, 4.26, 20.986], [6.479, 7.595, 17.25], [7.51, 3.018, 16.108], [1.393, 3.936, 17.369], [7.236, 6.377, 14.743], [6.671, 1.401, 16.332], [2.471, 5.787, 15.173], [7.129, 7.932, 12.211], [9.575, 7.447, 12.945], [3.71, 1.091, 12.405], [0.54, 4.021, 12.25], [9.168, 2.818, 16.409], [6.628, 9.156, 14.687], [8.85, 0.039, 17.566], [6.31, 0.652, 18.784], [5.106, 2.647, 19.128], [7.448, 3.464, 14.328], [2.435, 3.118, 14.683], [6.174, 7.494, 18.939], [9.46, 8.558, 15.77], [2.602, 4.227, 16.04], [10.024, 8.909, 18.999], [4.342, 0.364, 17.376], [4.738, 8.738, 18.898], [10.175, 9.459, 17.145], [5.017, 6.552, 14.995], [4.282, 4.361, 16.517], [2.524, 4.879, 12.82]]}, "structure_after_r2SCAN": {"cell_angstrom": [10.5, 10.5, 30.0], "elements": "O O O O Si O Si O O O O O Si O O Si Si Si O Si Si O O O Si O Si O O Si O O O Si O O O O O Si Si O O Si O O O O O Si Si O O O O O O Si Si O Si O O O Si Si O O Si O O Si O Hf Hf O O O O O O O O O O O O Hf O O Hf Hf O O O Hf Hf O O Hf O Hf Hf O Hf Hf Hf Hf O O Hf O Hf O O O O O O O O O O Hf O O O O Hf Hf Hf Hf O O O O Hf O Hf O O Hf O O W O O O O O O Nd O O O O Nd O O O W O W O O O W Nd O Nd", "tags": "01001111001000010100011011110001001000001110110010001011111100011010110121211222221112211222122211121112112111222212111121112122211212222221211111111111111111111111111111", "positions_angstrom": [[7.958, 3.794, 7.573], [6.457, 8.95, 9.95], [5.118, 6.359, 5.273], [9.864, 5.05, 6.022], [3.136, 9.183, 9.524], [0.86, 3.086, 9.82], [4.328, 3.825, 10.115], [7.745, 10.429, 11.996], [9.252, 0.925, 7.724], [0.346, 1.408, 5.591], [5.31, 4.36, 13.375], [6.62, 9.999, 7.587], [1.799, 3.466, 8.535], [5.679, 4.941, 7.362], [5.818, 0.955, 5.414], [0.486, 7.662, 11.963], [1.825, 1.175, 6.269], [6.579, 9.319, 11.558], [1.164, 7.209, 6.48], [4.845, 2.131, 5.965], [5.746, 4.946, 5.729], [5.897, 3.735, 9.612], [6.819, 2.45, 11.98], [1.703, 10.051, 6.274], [0.394, 2.75, 11.366], [3.694, 7.85, 10.196], [7.299, 6.453, 11.297], [5.9, 6.451, 10.51], [5.318, 7.782, 7.602], [0.31, 5.913, 7.054], [3.46, 8.271, 5.928], [3.926, 2.869, 11.33], [8.858, 8.914, 8.753], [5.643, 9.071, 8.536], [5.166, 9.831, 12.04], [2.117, 8.838, 8.353], [7.311, 4.863, 5.264], [4.976, 3.59, 5.213], [1.847, 2.175, 7.557], [2.095, 8.552, 6.755], [9.458, 7.501, 9.338], [0.646, 9.309, 12.271], [7.87, 0.971, 9.776], [9.296, 1.217, 6.095], [7.511, 5.064, 12.105], [3.357, 3.657, 8.851], [4.357, 10.012, 8.854], [9.771, 6.56, 8.079], [8.401, 6.636, 10.174], [6.4, 3.652, 8.046], [5.002, 7.804, 6.002], [8.697, 2.614, 5.519], [0.219, 7.712, 10.328], [8.28, 0.032, 5.545], [10.349, 0.096, 9.973], [9.343, 2.24, 11.52], [3.752, 5.274, 10.701], [9.008, 0.038, 9.03], [7.944, 1.445, 11.343], [1.744, 6.807, 12.343], [6.719, 10.214, 5.95], [3.318, 1.574, 5.691], [5.481, 2.404, 7.475], [1.204, 1.356, 11.858], [0.912, -0.082, 11.144], [8.514, 4.124, 6.076], [2.439, 10.152, 10.605], [6.064, 8.851, 5.325], [6.736, 3.845, 12.896], [4.388, 6.887, 12.657], [1.253, 4.799, 7.786], [4.419, 6.719, 11.073], [7.105, 1.683, 22.904], [4.458, 8.514, 20.616], [8.57, 1.68, 24.296], [7.938, 8.216, 19.7], [8.592, 1.971, 18.918], [1.852, 5.183, 22.907], [1.852, 8.688, 22.904], [1.854, 1.686, 22.914], [9.828, 8.696, 22.706], [4.616, 6.937, 24.663], [4.374, 8.492, 15.807], [3.151, 5.288, 18.983], [7.555, 3.832, 17.297], [7.422, 3.429, 24.726], [4.579, 8.697, 22.707], [9.592, 1.64, 20.618], [11.083, 3.244, 20.839], [4.614, 3.435, 24.673], [5.992, 6.931, 23.197], [8.574, 5.18, 24.295], [5.865, 5.243, 19.003], [2.177, 6.936, 24.716], [9.83, 1.684, 22.714], [5.986, -0.067, 23.196], [3.414, 9.146, 17.412], [3.188, 6.881, 20.94], [2.923, 8.86, 19.396], [11.236, -0.064, 23.198], [2.928, 1.65, 19.395], [4.475, 5.251, 20.579], [9.687, 8.911, 20.634], [7.427, 6.931, 24.722], [9.843, 5.035, 20.61], [1.82, 6.875, 19.362], [8.574, 8.685, 24.293], [2.099, 3.515, 19.27], [8.548, 3.424, 20.942], [10.923, -0.03, 21.003], [3.324, 5.183, 24.293], [7.101, 8.682, 22.907], [3.323, 1.684, 24.301], [9.862, 3.435, 24.67], [11.146, 5.147, 19.119], [2.17, -0.067, 24.725], [1.656, -0.449, 16.789], [10.793, 6.936, 21.058], [8.241, 5.594, 19.585], [5.835, 3.567, 21.062], [9.861, -0.067, 24.671], [4.644, 0.738, 14.508], [8.4, 0.007, 20.714], [7.215, 3.547, 19.372], [7.419, -0.067, 24.722], [5.315, -0.107, 20.871], [4.612, -0.064, 24.669], [2.174, 3.437, 24.728], [11.239, 6.936, 23.194], [4.509, 1.833, 20.51], [5.691, 10.138, 15.566], [11.238, 3.433, 23.202], [1.88, 7.594, 17.405], [9.829, 5.186, 22.71], [9.866, 6.937, 24.663], [4.582, 5.181, 22.71], [3.323, 8.688, 24.291], [4.579, 1.688, 22.715], [5.986, 3.43, 23.201], [5.814, 6.928, 21.07], [7.103, 5.179, 22.911], [8.525, 7.707, 14.312], [3.338, 3.598, 20.864], [7.301, 7.063, 17.286], [7.877, 2.692, 15.955], [2.325, 3.273, 17.22], [7.58, 6.16, 14.676], [7.215, 1.002, 16.291], [3.424, 5.265, 15.314], [7.17, 7.862, 12.228], [9.677, 7.254, 12.794], [3.72, 1.003, 12.537], [0.804, 3.909, 12.334], [9.559, 2.481, 15.946], [6.965, 8.877, 14.717], [9.49, -0.522, 17.73], [7.157, 0.099, 18.675], [5.922, 2.011, 19.111], [7.545, 3.324, 14.269], [2.885, 2.756, 14.325], [6.881, 6.891, 18.932], [10.005, 8.126, 15.772], [3.459, 3.53, 15.823], [10.639, 8.178, 18.957], [5.023, -0.165, 17.509], [5.332, 7.986, 18.808], [10.794, 8.905, 17.18], [5.379, 6.632, 14.652], [5.082, 3.137, 16.242], [2.752, 4.847, 12.869]]}, "notes_on_the_results": {"known_limit": "Where our DFT code holds a lanthanide's 4f shell in the core, it uses pslibrary's PAW files with an added f projector. That projector was set by agreement with VASP, so a repeat in VASP isn't wholly independent. "}, "run_times": ["melt and quench of 2 cells with the learned potential PET-MAD, 64 runs (170 atoms): 2,180 to 5,684 s each on 4 vCPUs (AMD EPYC, Intel Xeon).", "r²SCAN relaxation in our DFT code, 128 runs (170 atoms): 143 to 1,262 s each on 16 vCPUs (AMD EPYC, Intel Xeon).", "HSE06 single point in our DFT code, 4 runs (170 atoms): 430 to 771 s each on 16 vCPUs (AMD EPYC, Intel Xeon)."]}